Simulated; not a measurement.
{"formula": "Ca3Mg2Ni7", "space_group": "R-3m", "property": "plasma frequency and Fermi velocity", "method": {"name": "r²SCAN", "program": "The DFT code and BoltzTraP2 26.3.1", "known_error": "In our tests on 28 metals, its plasma frequencies missed the measured ones by 13% in the median and were mostly too high, most of all in the magnets Fe and FeSn, at 1.7 and 2.6 times the measured."}, "notes": ["BoltzTraP2 interpolated the bands from 826 irreducible k-points. The sums over the Fermi surface are at 300 K, without spin–orbit coupling. The plasma frequency is Drude's, unscreened. All electrons are taken to have one mean free path λ, which isn't calculated. Correlations that make electrons heavier are left out."], "values": {"plasma_frequency_eV": 2.65, "rms_fermi_velocity_1e5_m_per_s": 2.41, "resistivity_times_mean_free_path_1e-16_ohm_m2": 17.9, "lowest_plasma_frequency_eV": 2.32, "highest_plasma_frequency_eV": 2.8, "resistivity_times_mean_free_path_along_best_axis_1e-16_ohm_m2": 15.9, "resistivity_times_mean_free_path_along_worst_axis_1e-16_ohm_m2": 24.1}, "structure": {"cell": {"a": 5.194, "c": 24.132}, "sites": [["Ca", "3a", 0, 0, 0], ["Ca", "6c", 0, 0, 0.1394], ["Mg", "6c", 0, 0, 0.3332], ["Ni", "3b", 0, 0, 0.5], ["Ni", "18h", 0.1652, 0.8348, 0.4195]], "relaxed_in": "r²SCAN", "starting_structure": "a calculated one from the Alexandria database"}, "ground_state": {"method": "r²SCAN", "program": "dft", "energy_above_hull_meV_per_atom": 68, "magnetic_order": "none"}, "notes_on_the_results": {"notes": ["The plasma frequency is 2.80 eV in the ab plane and 2.32 along c, with a root mean square of 2.65. On their own k-mesh, these sums have 0.72 states per eV and atom at the Fermi level.", "The resistivity times λ is 15.9 × 10⁻¹⁶ Ω m² in the ab plane and 24.1 along c, with a harmonic mean of 17.9."]}, "run_times": {"this_property": ["r²SCAN single point with band energies (12 atoms, 256 k-points, bands at 58 k-points): 41 s on 4 vCPUs (Intel Xeon).", "r²SCAN single point with band energies, 6 runs (12 atoms, 256 k-points): from 12 s (bands at 290 k-points) to 34 s (bands at 132 k-points) on 16 vCPUs, summing to 2.4 min.", "BoltzTraP2, band interpolation and Boltzmann transport, 4 runs (12 atoms, 9 bands): from 3 s (58 irreducible k-points) to 6 s (826 irreducible k-points) on 4 vCPUs (Intel Xeon), summing to 16 s.", "Together these used 42 vCPU-minutes."]}}